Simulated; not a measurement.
{"formula": "SrTe2F10", "space_group": "C2/c", "property": "electric field gradients and quadrupole couplings", "method": {"name": "r²SCAN+rVV10", "program": "dft", "known_error": "In our tests on 74 crystals, 83 quadrupole couplings of various elements lay typically 10% from the measured ones, and within 25% four times in five, though small ones can be far off."}, "notes": ["The gradients are for atoms at rest. Vzz is the tensor's principal value of largest size. A coupling is the size of eQVzz/h, for the isotope's tabulated quadrupole moment Q (Stone, IAEA, INDC(NDS)-0833, 2021). A site's number counts its element's sites in the structure's order.", "Spin–orbit coupling is left out, which can move the gradients at and beside Te. In our tests it moved some heavy elements' by next to nothing, and Bi's in Bi₂Se₃ by over half.", "The remaining notes are on the crystal's structure and ground state.", "The gap of a halide in r²SCAN+rVV10 is typically 25 to 35% too narrow, by our tests."], "structure": {"cell": {"a": 16.938, "b": 4.642, "c": 9.758, "beta": 110.91}, "sites": [["Sr", "4e", 0, 0.0509, 0.25], ["Te", "8f", 0.1578, 0.4648, 0.5598], ["F", "8f", 0.0587, 0.251, 0.5502], ["F", "8f", 0.0692, 0.4181, 0.8636], ["F", "8f", 0.1055, 0.2657, 0.1567], ["F", "8f", 0.1653, 0.1006, 0.4532], ["F", "8f", 0.2019, 0.2629, 0.7459]], "relaxed_in": "r²SCAN+rVV10", "starting_structure": "a calculated one from the Open Quantum Materials Database"}, "values": {"sites": {"Sr": {"Vzz_1e21_V_per_m2": 4.4, "asymmetry": 0.26, "Vzz_axis": "at 79° to its shortest bond (to F)", "isotope": "87Sr", "quadrupole_coupling_size_MHz": 32.4, "highest_NQR_line_MHz": 5.38}, "Te": {"Vzz_1e21_V_per_m2": -36.6, "asymmetry": 0.05}, "F1": {"Vzz_1e21_V_per_m2": 17.4, "asymmetry": 0.22}, "F2": {"Vzz_1e21_V_per_m2": 10.7, "asymmetry": 0.46}, "F3": {"Vzz_1e21_V_per_m2": 14.2, "asymmetry": 0.08}, "F4": {"Vzz_1e21_V_per_m2": 10.9, "asymmetry": 0.25}, "F5": {"Vzz_1e21_V_per_m2": 14.3, "asymmetry": 0.15}}}, "ground_state": {"method": "r²SCAN+rVV10", "program": "dft", "energy_above_hull_meV_per_atom": 0, "magnetic_order": "none"}, "run_times": {"this_property": ["r²SCAN+rVV10 single point with electric field gradients (26 atoms, 108 k-points): 15 s on 16 vCPUs (AMD EPYC)."]}}